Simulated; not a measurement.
{"formula": "V5WCr6", "space_group": "Cmmm", "property": "relaxed structure and formation energy", "method": {"name": "r²SCAN", "program": "dft", "known_error": "On magnetic metals in our tests, it missed measured formation enthalpies by 0.08 eV per atom and volumes by 2% on average. Its competing phases and elements may have used any of our builds. Put on one zero, their energies agreed within 0.13 meV per atom in nine of ten, but about one magnetic run in fifty ended in another state."}, "notes": ["A learned potential took the relaxation's first steps, and DFT finished it. No distortion of lower symmetry was looked for, except any that an order of spins or orbitals brings, so the crystal may be unstable against one.", "The values with spin–orbit coupling rest on a further run, with no atom moved and the spins started along c. All the others leave it out.", "The hull is built from a list of measured and predicted phases of these elements, in the same method. Most of those were relaxed by a learned potential and then loosely by DFT, which in a few left the potential's cell as it was.", "In our tests the cohesive energies of 22 transition metals missed by 0.4 eV per atom on average, and a compound carries its elements' errors in proportion.", "The states at the Fermi level are averaged over about 0.1 eV.", "A label such as V1 counts that element's sites, in the structure's order.", "The formation energy is relative to bcc V, bcc W and antiferromagnetic bcc Cr.", "Our list of phases has no other structure of this formula, so none was compared.", "r²SCAN puts the magnetic metals Cr, Fe and Co too low in energy beside many of their compounds, so one that has been made can seem unstable, most of all where that element is among its competing phases. In our tests, the formation energies of CoSb, Co₂P, Zr₂Co, HfCo₂, FeGe, FeSi and Cr₃Si lay about 0.1 to 0.2 eV per atom above measured ones, but those of Pt's alloys with Cr or Fe (CrPt₃, FePt, FePt₃ and Fe₃Pt) lay about as far below.", "r²SCAN can give a metal moments that are too large, or that the real one lacks, and can choose the wrong order."], "values": {"formation_energy_eV_per_atom": 0.037, "energy_above_hull_meV_per_atom": 56, "cohesive_energy_eV_per_atom": 4.32, "band_gap_eV": 0.0, "states_at_fermi_level_per_eV_per_atom": 0.84, "unenhanced_sommerfeld_coefficient_mJ_per_K2_per_mol_of_atoms": 1.97, "density_g_per_cm3": 8.05, "volume_Å3_per_atom": 12.9, "magnetic_order": "ferrimagnetic", "kind_of_order_is_decided_in_this_method": true, "net_moment_μB_per_formula_unit": 3.41, "formation_energy_with_spin_orbit_eV_per_atom": 0.039, "band_gap_with_spin_orbit_eV": 0.0, "states_at_fermi_level_with_spin_orbit_per_eV_per_atom": 0.83, "dimensions_of_bonding": 3, "is_polar": false, "nearest_neighbours_Å": {"V–Cr": 2.54, "W–Cr": 2.57}, "neighbours": {"V1": "8 Cr (4 at 2.55 and 4 at 2.56 Å), 2 W at 2.95 Å and 4 V at 2.96 Å", "V2": "8 Cr (2 at 2.54 and 6 at 2.55 Å) and 6 V (4 at 2.95 and 2 at 2.96 Å)", "V3": "8 Cr (2 at 2.54, 4 at 2.56 and 2 at 2.59 Å), 4 V (2 at 2.92 and 2 at 2.95 Å) and 2 W at 2.97 Å", "W": "8 Cr at 2.57 Å and 6 V (2 at 2.95 and 4 at 2.97 Å)", "Cr1": "6 V (4 at 2.55 and 2 at 2.59 Å), 2 W at 2.57 Å and 6 Cr (1 at 2.93, 4 at 2.96 and 1 at 2.98 Å)", "Cr2": "7 V (2 at 2.54, 2 at 2.55 and 3 at 2.56 Å), 1 W at 2.57 Å and 6 Cr (3 at 2.94, 2 at 2.96 and 1 at 2.97 Å)"}, "lowest_mixture_of_other_formulas": [{"formula": "Cr", "share_of_atoms": 0.5}, {"formula": "V9W", "space_group": "P2_1/m", "share_of_atoms": 0.357, "formation_energy_eV_per_atom": -0.027, "structure_is_by_analogy": true}, {"formula": "V2W", "space_group": "P-3m1", "share_of_atoms": 0.143, "formation_energy_eV_per_atom": -0.06, "structure_is_from": "Alexandria"}], "energy_above_that_mixture_meV_per_atom": 56}, "structure": {"cell": {"a": 4.179, "b": 12.538, "c": 5.909}, "sites": [["V", "2a", 0, 0, 0], ["V", "4i", 0, 0.333, 0], ["V", "4j", 0, 0.3314, 0.5], ["W", "2d", 0, 0, 0.5], ["Cr", "4l", 0, 0.5, 0.2479], ["Cr", "8n", 0, 0.1676, 0.2484]], "relaxed_in": "r²SCAN", "before_relaxation": {"source": "a calculated one from the Alexandria database", "space_group": "Cmmm", "cell": {"a": 4.145, "b": 12.471, "c": 5.872}, "sites": [["V", "2a", 0, 0, 0], ["V", "4i", 0, 0.3331, 0], ["V", "4j", 0, 0.3317, 0.5], ["W", "2d", 0, 0, 0.5], ["Cr", "4l", 0, 0.5, 0.2456], ["Cr", "8n", 0, 0.1683, 0.2481]]}}, "run_times": {"relaxation_and_ground_state": ["The learned potential PET-OMat, first guess at the structure, which DFT may not use (12 atoms): 14 s on 4 vCPUs (AMD EPYC).", "r²SCAN single point, 2 runs (12 atoms, spin-polarised): 55 s (72 k-points) and 78 s (200 k-points, light settings) on 4 vCPUs (AMD EPYC).", "r²SCAN relaxation, 7 runs: from 12 s (12 atoms, 270 k-points, 6 steps) to 80 s (12 atoms, 270 k-points, spin-polarised, 7 steps) on 16 vCPUs (AMD EPYC), summing to 5.0 min.", "r²SCAN single point, 71 runs (12 atoms): from 13 s (192 k-points, light settings) to 67 s (192 k-points, spin-polarised, light settings) on 4 vCPUs (AMD EPYC), summing to 44 min.", "r²SCAN single point, 25 runs (spin-polarised): from 12 s (12 atoms, 192 k-points, light settings) to 71 s (24 atoms, 288 k-points) on 16 vCPUs (AMD EPYC), summing to 8.1 min.", "r²SCAN single point with band energies (12 atoms, 560 k-points, bands at 244 k-points, spin-polarised): 36 s on 16 vCPUs (AMD EPYC).", "r²SCAN single point with density of states (12 atoms, 144 k-points, 1,152-point k-mesh for the density of states, spin-polarised): 21 s on 16 vCPUs (AMD EPYC).", "r²SCAN+SOC single point with density of states (12 atoms, 144 k-points, 1,152-point k-mesh for the density of states): 56 s on 16 vCPUs (AMD EPYC).", "Together these used 7.1 vCPU-hours."]}}